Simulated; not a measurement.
{"material": "YAuSn", "space_group": "P6_3mc (186)", "method": "Plane-wave PAW DFT in our DFT code, on a perfect, fully ordered crystal, which may really be disordered, or stable only at another pressure or temperature. The main method, r²SCAN, relaxed it at 0 K within its space group, and searched its primitive cell for a lower electronic or magnetic state. Its Fermi surface is in r²SCAN, PBEsol, LAK (the meta-GGA of Lebeda, Aschebrock and Kümmel), HSE06 and r²SCAN with spin–orbit coupling, all from that structure and any moments, with no further search. Spin–orbit coupling is left out unless it's named. The interpolated bands were cut into sheets at a row of energies, for a thermal mean at 295 K, and Chambers's formula was summed over the electrons' semiclassical orbits on them, without magnetic breakdown. Except in any section on phonons, the scattering isn't calculated. Every state is assumed to have either the same mean free path λ or the same relaxation time, whose size then cancels from the weak-field Hall coefficient.", "definitions": "The Hall tensor R is that of E = (R B) × J, and is negative for electrons. Its mean is a third of its trace. The Hall density is 1/|eR|, from that mean, and counts the carriers only for a single round pocket. ρλ is the resistivity times an equal path, and its mean is that of the mean conductivity. The Hall mobility is the size of the mean R over the mean resistivity, so in an anisotropic metal it mixes directions. It's left out where the anisotropy is extreme, or puts it above the mobility for every choice of axes. The ballistic conductance is per area of the named plane. x lies along a, y in the plane of a and b, and z at right angles to both.", "tests": "Our tests, as shares of a Hall tensor's largest component (or of 0.5e-10 m³/C, if that is more), for assumed scattering: in the main method, finer meshes and sheets moved about 4,000 metals' tensors at 0 K by a median 0.3%, about one in 100 by over 10%, and the worst by 56%. Our own sum over the triangles stands in for the orbits where the usual sheets failed, where ρλ differs over tenfold between directions, or where the tensors at 0 and 295 K lie very far apart. In PBEsol, VASP with BoltzTraP2 repeated 131 cells of up to 8 atoms within a median 2.5% for equal paths and 5% for equal times, though a tenth were over about 20% off, and the worst 73%. The finer settings moved the mean transverse magnetoresistance at 100 T nm by a median 0.3% of itself and up to 20%, where it's over 0.001%. HSE06's k-mesh is twice as coarse as the others', and neither it nor the phonons' meshes were tested.", "lab_check": "Our Hall coefficients missed their lab check, which was fixed beforehand for equal paths. In 15 nonmagnetic compounds at room temperature, two of them silicides and none an aluminide, the main method's differed from the measured ones by a median 59%, with one sign wrong, and 5 of 14 elements' signs were wrong too. For equal times the compounds' differed by 57%, with no sign wrong. With the phonons' own scattering they differed by 39%, with no sign wrong, in the 14 that gave a value. Most of the measurements are of films or were read off figures, and three doubtful ones were left out. Other studies of three of our worst misses, which we looked for only afterwards, differ from those used by up to tenfold and lie nearer to ours, so these figures may overstate our errors up to twofold.", "doubts": ["Some of these results are doubtful; see the notes after them."], "with_the_phonons'_scattering": "Its phonons weren't calculated, so its stability is unchecked too.", "Hall_coefficient_at_295_K_for_assumed_scattering_1e-10_m3_C": {"r²SCAN": {"equal_mean_free_paths": {"field along a": -66.9, "field along c": 36.2, "mean": -32.6}, "equal_relaxation_times": {"field along a": 129.0, "field along c": 203.0, "mean": 154.0}}, "PBEsol": {"equal_mean_free_paths": {"field along a": -47.4, "field along c": 22.5, "mean": -24.1}, "equal_relaxation_times": {"field along a": 75.3, "field along c": 133.0, "mean": 94.5}}, "LAK": {"equal_mean_free_paths": {"field along a": -71.8, "field along c": 43.7, "mean": -33.3}, "equal_relaxation_times": {"field along a": 149.0, "field along c": 225.0, "mean": 174.0}}, "HSE06": {"equal_mean_free_paths": {"field along a": -66.8, "field along c": 26.9, "mean": -35.6}, "equal_relaxation_times": {"field along a": 131.0, "field along c": 193.0, "mean": 151.0}}, "r²SCAN with spin–orbit coupling": {"equal_mean_free_paths": {"field along a": -73.6, "field along c": 39.6, "mean": -35.9}, "equal_relaxation_times": {"field along a": 138.0, "field along c": 210.0, "mean": 162.0}}}, "its_mean_for_equal_paths": {"sign": "All 5 methods with a value have it negative, though they share that assumption.", "range_across_methods_1e-10_m3_C": 11.8, "as_percent_of_their_mean_size": 37.0, "equal_times_give_the_opposite_sign_in": ["r²SCAN", "PBEsol", "LAK", "HSE06", "r²SCAN with spin–orbit coupling"]}, "by_band_in_r²SCAN_for_equal_paths": {"about": "The bands near the Fermi level, upwards in energy, but for those with next to no part. Two that a screw axis sticks together on a face of the zone count as one.", "bands": [{"percent_of_the_conductivity": 45.8, "part_of_the_mean_Hall_coefficient_1e-10_m3_C": 52.5}, {"percent_of_the_conductivity": 54.2, "part_of_the_mean_Hall_coefficient_1e-10_m3_C": -85.1}]}, "magnetoresistance": {"about": "The rise of the resistivity in a field, in % and to no finer than 0.001, for equal paths. It depends only on the field times the path. A mean is over fields and currents along x, y and z. These values have no lab check.", "transverse_mean": {"r²SCAN": {"100 T nm": 1.7, "1000 T nm": 100.0}, "PBEsol": {"100 T nm": 1.4, "1000 T nm": 86.0}, "LAK": {"100 T nm": 1.8, "1000 T nm": 110.0}, "HSE06": {"100 T nm": 1.8, "1000 T nm": 110.0}, "r²SCAN with spin–orbit coupling": {"100 T nm": 1.8, "1000 T nm": 110.0}}, "longitudinal_mean": {"r²SCAN": {"100 T nm": 0.29, "1000 T nm": 8.3}, "PBEsol": {"100 T nm": 0.25, "1000 T nm": 8.1}, "LAK": {"100 T nm": 0.3, "1000 T nm": 8.5}, "HSE06": {"100 T nm": 0.27, "1000 T nm": 7.8}, "r²SCAN with spin–orbit coupling": {"100 T nm": 0.3, "1000 T nm": 8.4}}, "in_r²SCAN_at_100_T_nm": {"field along x": {"current along x": 0.37, "current along y": 1.7, "current along z": 1.7}, "field along y": {"current along x": 1.6, "current along y": 0.39, "current along z": 1.7}, "field along z": {"current along x": 1.9, "current along y": 1.9, "current along z": 0.1}}}, "Fermi_surface": {"r²SCAN": {"rho_lambda_1e-16_ohm_m2": {"along a": 97.0, "along c": 186.0, "mean": 115.0}, "mean_speed_1e5_m_s": 5.6, "ballistic_conductance_1e15_S_m2": {"(0001)": 0.0474, "(10-10)": 0.0705, "(11-20)": 0.073, "(10-11)": 0.0674}}, "PBEsol": {"rho_lambda_1e-16_ohm_m2": {"along a": 74.7, "along c": 137.0, "mean": 88.1}, "mean_speed_1e5_m_s": 5.25, "ballistic_conductance_1e15_S_m2": {"(0001)": 0.0639, "(10-10)": 0.0918, "(11-20)": 0.0952, "(10-11)": 0.0881}}, "LAK": {"rho_lambda_1e-16_ohm_m2": {"along a": 104.0, "along c": 193.0, "mean": 123.0}, "mean_speed_1e5_m_s": 5.64, "ballistic_conductance_1e15_S_m2": {"(0001)": 0.0452, "(10-10)": 0.0659, "(11-20)": 0.0683, "(10-11)": 0.0633}}, "HSE06": {"rho_lambda_1e-16_ohm_m2": {"along a": 98.7, "along c": 205.0, "mean": 119.0}, "mean_speed_1e5_m_s": 6.33, "ballistic_conductance_1e15_S_m2": {"(0001)": 0.0441, "(10-10)": 0.0692, "(11-20)": 0.0712, "(10-11)": 0.0655}}, "r²SCAN with spin–orbit coupling": {"rho_lambda_1e-16_ohm_m2": {"along a": 104.0, "along c": 197.0, "mean": 123.0}, "mean_speed_1e5_m_s": 5.29, "ballistic_conductance_1e15_S_m2": {"(0001)": 0.0449, "(10-10)": 0.0662, "(11-20)": 0.0684, "(10-11)": 0.0632}}}, "at_0_K": {"Hall_coefficient_1e-10_m3_C": {"r²SCAN": {"equal_mean_free_paths": {"field along a": -76.6, "field along c": 28.0, "mean": -41.7}, "equal_relaxation_times": {"field along a": 127.0, "field along c": 203.0, "mean": 152.0}}, "PBEsol": {"equal_mean_free_paths": {"field along a": -51.5, "field along c": 18.1, "mean": -28.3}, "equal_relaxation_times": {"field along a": 73.4, "field along c": 132.0, "mean": 92.8}}, "LAK": {"equal_mean_free_paths": {"field along a": -84.9, "field along c": 32.5, "mean": -45.7}, "equal_relaxation_times": {"field along a": 147.0, "field along c": 226.0, "mean": 174.0}}, "HSE06": {"equal_mean_free_paths": {"field along a": -73.0, "field along c": 22.2, "mean": -41.3}, "equal_relaxation_times": {"field along a": 130.0, "field along c": 193.0, "mean": 151.0}}, "r²SCAN with spin–orbit coupling": {"equal_mean_free_paths": {"field along a": -85.7, "field along c": 29.5, "mean": -47.3}, "equal_relaxation_times": {"field along a": 135.0, "field along c": 210.0, "mean": 160.0}}}, "largest_change_of_a_component_with_finer_meshes_and_sheets_in_r²SCAN": {"equal_mean_free_paths": {"1e-10_m3_C": 0.026, "percent_of_the_largest_component": 0.0}, "equal_relaxation_times": {"1e-10_m3_C": 0.05, "percent_of_the_largest_component": 0.0}}}, "copper_calculated_likewise": {"Hall_coefficient_at_295_K_1e-10_m3_C": {"with_the_phonons'_scattering": {"r²SCAN": -0.399, "PBEsol": -0.389, "RPBE": -0.477}, "equal_mean_free_paths": {"r²SCAN": -0.357, "PBEsol": -0.358, "LAK": -0.35, "HSE06": -0.375}, "equal_relaxation_times": {"r²SCAN": -0.452, "PBEsol": -0.453, "LAK": -0.444, "HSE06": -0.472}}, "transverse_magnetoresistance_at_100_T_nm_percent": {"r²SCAN": 0.027, "PBEsol": 0.027, "LAK": 0.027, "HSE06": 0.028}}, "structure_in_r²SCAN": {"conventional_cell": {"lengths_A": [4.669, 4.669, 7.4834], "angles_deg": [90.0, 90.0, 120.0]}, "primitive_vectors_A": [[4.669, 0.0, 0.0], [-2.3345, 4.0434, 0.0], [0.0, 0.0, 7.4834]], "fractional_sites": [["Y", 0.0, 0.0, 0.0001], ["Y", 0.0, 0.0, 0.5001], ["Au", 0.3333, 0.6667, 0.1711], ["Au", 0.6667, 0.3333, 0.6711], ["Sn", 0.3333, 0.6667, 0.7749], ["Sn", 0.6667, 0.3333, 0.2749]]}, "notes_on_the_results": {"doubts": ["The mean Hall coefficient's sign depends on the scattering: r²SCAN's for equal paths is the opposite of that for equal times, and so may be wrong.", "In r²SCAN its bands' parts of the mean Hall coefficient for equal paths nearly cancel, so unequal scattering could change even its sign."]}, "run_times": ["r²SCAN relaxation of the crystal, with a search for lower electronic states, in our DFT code (6 atoms): 119 s on 32 vCPUs (Intel Xeon).", "r²SCAN Fermi sheets at 295 K, with their orbits in a magnetic field, in our DFT code (6 atoms): 23 s on 16 vCPUs (AMD EPYC).", "r²SCAN Fermi sheets at 0 K, with their orbits in a magnetic field, in our DFT code, 2 runs (6 atoms): 18 to 34 s each on 16 vCPUs (Intel Xeon).", "PBEsol Fermi sheets at 295 K, with their orbits in a magnetic field, in our DFT code (6 atoms): 31 s on 16 vCPUs (AMD EPYC 9755).", "PBEsol Fermi sheets at 0 K, with their orbits in a magnetic field, in our DFT code (6 atoms): 11 s on 16 vCPUs (AMD EPYC).", "LAK Fermi sheets at 295 K, with their orbits in a magnetic field, in our DFT code (6 atoms): 33 s on 16 vCPUs (AMD EPYC).", "LAK Fermi sheets at 0 K, with their orbits in a magnetic field, in our DFT code (6 atoms): 35 s on 16 vCPUs (Intel Xeon).", "HSE06 Fermi sheets at 295 K, with their orbits in a magnetic field, in our DFT code (6 atoms): 117 s on 16 vCPUs (Intel Xeon).", "HSE06 Fermi sheets at 0 K, with their orbits in a magnetic field, in our DFT code (6 atoms): 35 s on 16 vCPUs (AMD EPYC).", "r²SCAN with spin–orbit coupling Fermi sheets at 295 K, with their orbits in a magnetic field, in our DFT code (6 atoms): 87 s on 16 vCPUs (AMD EPYC 9755).", "r²SCAN with spin–orbit coupling Fermi sheets at 0 K, with their orbits in a magnetic field, in our DFT code (6 atoms): 55 s on 16 vCPUs (Intel Xeon)."]}